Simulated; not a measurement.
{"film": "amorphous In–Ga–Zn oxide (In:Ga:Zn = 5:1:3)", "defect": "one added H", "series": "Added H atoms in amorphous In–Ga–Zn oxide (In:Ga:Zn = 5:1:3), from site to site", "method": "Plane-wave PAW DFT in our DFT code, at the one k-point (¼, ¼, ¼) and at the film's own fixed lattice. r²SCAN found the structures, with the middle of a smooth cutoff at 330 eV in the searches and then at 540 eV. HSE06, DD-PBE0 and HISS are single points at those structures, at 510 eV. DD-PBE0 has 1/ε∞ = 0.255 of exact exchange, by the film's calculated ε∞, and HISS is a double range-separated hybrid. An even number of electrons was relaxed without spin, and then tested for a lower magnetic state in r²SCAN, but in the hybrids only at saddles with a narrow gap. \"HSE06, relaxed\" is no single point, but has each structure converged again in HSE06. At each charge DFT relaxed starting structures about the site, and for a full shell that stayed there a learned potential proposed more. The lowest form at the site was taken, which needn't be the lowest in the cell. Where hops were searched, it then settled, step by step, into any lower minimum that it reaches with its electrons kept, either over less than 0.2 eV or, if that minimum is no hop away, by a way no higher than its lowest hop. Values are for the settled form unless they say otherwise. H was searched throughout one sphere, of radius 3.5 Å about an O, so its forms lie at different places. At +1 it's a hydroxyl. At −1 it was searched as H⁻ on metal, and separately as a hydroxyl beside two electrons that metals trap within 4.2 Å of the H, and a level takes the lower of those in each method unless it says otherwise. That second search mostly began by drawing two metals together as the O between them made way. It had no learned potential, hops or settling, so how fast its form arises is unknown, and charge 0 wasn't started from it. A hop moves an O or H by over 1.5 Å to another site, or changes what an H is bonded to. It keeps any trapped electrons at every minimum and saddle on its way, and in r²SCAN has a barrier back of at least 0.15 eV. Its barrier is r²SCAN's highest saddle over the start, with no zero-point energy or correction for images. Where it has several, those within 0.1 eV of that one were tested too, and some lower ones, as where its prefactor is large. Its rate adds the waiting time over any of them that lengthens the wait by a quarter or more in some method. An untested one may still be the slowest. A rate is along that one way, and counts no time in any minimum but the start. A hop's end may fall further. A single hop may be undone, so these aren't the activation energies of diffusion. Climbing-image nudged elastic bands (NEBs) ran towards the likeliest neighbouring minima. A saddle was sought at each hump, and any that converged was relaxed down both sides, until saddles, or NEBs with no hump, joined the two ends, or a few rounds had run. The lowest hops found are given, with each sort of end in turn. Rates are from harmonic transition-state theory with quantum modes and no thermal expansion, times Skodje and Truhlar's tunnelling factor for a parabolic barrier. A prefactor is one saddle's rate divided by exp(−barrier/kT), so it includes the zero-point energy, which the barrier leaves out. Every method's rate has r²SCAN's prefactor, in which any other mode within 15 cm⁻¹ of zero counts as 15. The modes are the whole cell's, at the lower cutoff. Structures and charges are r²SCAN's. In, Ga and Zn count as bonded to O within 2.65, 2.35 and 2.5 Å, and to H within 2.45, 2.2 and 2.25. A bond to O is broken or made if it passes that by 0.15 Å on both sides. Coordinates are in Å from the O, the vacant site, the H or the middle of two H.", "film's_making": "The film is modelled by 6 cubic, periodic and stoichiometric cells of 168 atoms, with no surface and no hydrogen of their own. A learned potential cooled each from a melt, at 10 K/ps from 1,900 to 700 K, at no pressure. 2 more of this film's cells were dropped for beginning to crystallise. r²SCAN relaxed the cells to zero pressure, though a cube keeps a shear stress of about 1 GPa, and aged them: it put a vacancy (neutral, and +2) or a proton at each O, or a hydride beside each metal atom, relaxed, undid that and relaxed again, and kept any form that was over 0.04 eV lower with no O–O or metal–metal bond. A wider search can still find lower ones. A sputtered or ALD film isn't made so, and its structure may differ.", "known_errors": "At 34 sites r²SCAN's search was repeated with twice the effort and another seed. Of their 50 lowest barriers, 37 stayed within 0.05 eV. The rest moved by a median of 24%, and three several-fold, mostly as the defect began in another form. At the full cutoff and with opposite finite differences, 12 hops' r²SCAN prefactors moved by 0.08 of a decade (root mean square; 20%), but the harmonic approximation itself wasn't tested. Converged again in cells eight times as large, in r²SCAN at the lower cutoff, 61 barriers moved by 0.10 eV (root mean square; 12% of their mean), and most where the defect rearranges the film widely. Nine more had saddles whose filled level lay over r²SCAN's conduction edge or within 0.3 eV of it, and at least four of those ionised. Even with their electrons kept at the defect, the nine fell by 25% on average (17% in HSE06 at those structures), and two by over 75%. At the same structures, 31 r²SCAN barriers differed in VASP by 0.05 eV (root mean square; 6%). Against the RPA at the same structures, 36 barriers of defects with H were on average 12% lower in r²SCAN, and 7 to 8% in HSE06 and DD-PBE0, while HISS's scattered by 12%. For 24 of bare vacancies, the root mean square difference was 5% in HSE06 and DD-PBE0, 10% in r²SCAN and 14% in HISS. ", "lab_check": "We found no measurement of single hops in a film, or of H⁻'s, so only H⁺'s long-range diffusion was tested. For H⁺ in crystalline In₂O₃, HSE06's diffusivity at 450 °C was 6 times the measured one, within our bar of 30 times, but its activation energy was 44% (0.21 eV) too high, which misses our bar of 25%. In amorphous InGaZnO₄, HSE06's diffusivity (a geometric mean of eight cells) was off from four measured ones by a factor of 12 (from the logarithms' root mean square), within the bar of 30, being about 12 times too low at 100 °C and 19 times too high at 400. Its activation energy was 54% (0.44 eV) over the slope through those four, which misses the bar of 25%, and the other methods' were 46 to 68% over. The search was widened after the first comparison, in which HSE06 had a factor of 14 and 61%. The four are from one study, by way of a later paper's figure, of films rich in H whose ratio we took to be 1:1:1, and don't lie on one line: deuterium's slope up to 200 °C is 0.89 eV, and H's from 300 °C is 1.29. In crystalline ZnO, where we set no bar as measured slopes disagree, HSE06's diffusivity at 300 °C was about 85 times two measured ones, which traps may lower. Models of films' anneals and transistors' drift that were built on like calculations have missed their tests against measurements.", "cell": {"atoms": "In40 Ga8 Zn24 O96", "side_Å": 12.89, "film's_density_g/cm³": 6.31}, "site": "cell 6, site 130, an O that was chosen at random, apart from its cell's others", "charges": [{"charge": "+1", "start": {"hydrogen_is": "a hydroxyl", "hydrogen": [{"nearest_O_Å": 1.008, "next_O_Å": 1.62, "between_those_O_Å": 2.63, "nearest_O's_metals": "In at 2.11 Å (6 O), Zn at 2.13 Å (5 O)", "Bader_charge_e": 0.61}]}, "search": "27 relaxations at neighbouring places, 57 NEBs and 63 saddles", "hops": [{"hop": "the proton moves to another O", "saddles_on_the_way": 2, "at_the_highest": "H turns on its O", "H_moves_Å": [2.61], "film's_change": {"furthest_move": "O by 0.85 Å", "move_over_0.5_Å": "1 O and 1 In", "bonds_broken": "1 In–O and 1 Zn–O", "bonds_made": "1 In–O"}, "saddle": {"its_unstable_mode_moves_most": "H", "hydrogen": [{"nearest_O_Å": 0.963, "next_O_Å": 2.43, "between_those_O_Å": 2.89, "nearest_O's_metals": "In at 2.13 Å (6 O), In at 2.28 Å (6 O), Zn at 2.48 Å (5 O)", "Bader_charge_e": 0.54}], "atoms_within_3.5_Å_of_the_moving_H_xyz": "H 0.00 0.00 0.00; O -0.86 -0.41 0.17; In -1.37 -0.47 -1.90; In 2.31 0.19 0.61; O -0.15 1.33 -2.03; O 1.57 -2.01 -0.33; O 1.43 2.27 0.58; In -2.32 1.09 1.07; Zn -0.21 -1.11 2.57; O 1.22 0.27 2.54; O 2.70 0.15 -1.47; In 0.10 3.15 -0.89; O -2.18 -0.56 2.38; O -3.13 0.71 -1.06; O -1.78 2.88 0.04; Zn -2.50 -2.00 1.12; O 0.10 -2.00 -2.82; O 0.57 -2.85 1.92", "imaginary_wavenumber_cm⁻¹": 338}, "end": {"hydrogen_is": "a hydroxyl", "hydrogen": [{"nearest_O_Å": 1.0, "next_O_Å": 1.65, "between_those_O_Å": 2.6, "nearest_O's_metals": "In at 2.22 Å (6 O), In at 2.23 Å (6 O), In at 2.57 Å (6 O)", "Bader_charge_e": 0.58}]}, "end_over_the_start_eV": {"r²SCAN": 0.22, "HSE06": 0.29, "DD-PBE0": 0.29, "HISS": 0.34, "HSE06, relaxed": 0.29}, "barrier_eV": {"r²SCAN": 0.51, "HSE06": 0.55, "DD-PBE0": 0.55, "HISS": 0.56, "HSE06, relaxed": 0.54}, "barrier's_range_across_methods": {"eV": 0.05, "percent_of_their_mean": 10}, "zero-point_change_eV": -0.03, "rates": {"100 °C": {"prefactor_THz": 18.0, "log10_of_the_rate_per_second": {"r²SCAN": 6.4, "HSE06": 5.9, "DD-PBE0": 5.9, "HISS": 5.7, "HSE06, relaxed": 5.9}, "range_in_decades": 0.7, "H's_rate_over_D's": 1.2}, "250 °C": {"prefactor_THz": 18.0, "log10_of_the_rate_per_second": {"r²SCAN": 8.4, "HSE06": 8.0, "DD-PBE0": 8.0, "HISS": 7.9, "HSE06, relaxed": 8.0}, "range_in_decades": 0.5, "H's_rate_over_D's": 1.1}, "400 °C": {"prefactor_THz": 20.0, "log10_of_the_rate_per_second": {"r²SCAN": 9.5, "HSE06": 9.2, "DD-PBE0": 9.2, "HISS": 9.1, "HSE06, relaxed": 9.2}, "range_in_decades": 0.4, "H's_rate_over_D's": 1.1}}}, {"hop": "the proton moves to another O", "saddles_on_the_way": 3, "H_moves_Å": [2.22], "film's_change": {"furthest_move": "In by 0.74 Å", "move_over_0.5_Å": "2 In and 1 O", "bonds_broken": "3 In–O", "bonds_made": "2 In–O"}, "saddle": {"its_unstable_mode_moves_most": "H", "hydrogen": [{"nearest_O_Å": 1.194, "next_O_Å": 1.24, "between_those_O_Å": 2.4, "nearest_O's_metals": "In at 2.17 Å (5 O), Zn at 2.20 Å (5 O), In at 2.22 Å (6 O), In at 2.52 Å (6 O)", "Bader_charge_e": 0.59}], "atoms_within_3.5_Å_of_the_moving_H_xyz": "H 0.00 0.00 0.00; O 0.71 -0.09 0.96; O -0.41 0.11 -1.16; In 1.92 0.40 -0.83; In -0.48 -1.83 1.49; In -1.89 1.77 -0.18; Zn -0.76 -1.70 -1.99; O -1.19 1.90 1.82; O -0.84 -2.79 -0.37; O 2.01 2.26 0.18; O 2.50 -1.58 -0.93; In 0.97 2.16 2.06; O -3.16 0.07 -0.59; Zn -0.64 1.24 -2.91; O 1.24 1.79 -2.52; Zn 1.81 -0.85 2.70; O -2.52 -1.50 1.65", "imaginary_wavenumber_cm⁻¹": 851}, "end": {"hydrogen_is": "a hydroxyl", "hydrogen": [{"nearest_O_Å": 0.985, "next_O_Å": 1.71, "between_those_O_Å": 2.69, "nearest_O's_metals": "Zn at 2.01 Å (4 O), Zn at 2.06 Å (5 O), In at 2.45 Å (6 O)", "Bader_charge_e": 0.58}]}, "end_over_the_start_eV": {"r²SCAN": 0.48, "HSE06": 0.58, "DD-PBE0": 0.58, "HISS": 0.66, "HSE06, relaxed": 0.59}, "barrier_eV": {"r²SCAN": 0.7, "HSE06": 0.86, "DD-PBE0": 0.86, "HISS": 1.02, "HSE06, relaxed": 0.86}, "barrier's_range_across_methods": {"eV": 0.32, "percent_of_their_mean": 37}, "zero-point_change_eV": -0.17, "rates": {"100 °C": {"prefactor_THz": 9400.0, "log10_of_the_rate_per_second": {"r²SCAN": 6.5, "HSE06": 4.4, "DD-PBE0": 4.3, "HISS": 2.2, "HSE06, relaxed": 4.4}, "range_in_decades": 4.3, "H's_rate_over_D's": 3.3}, "250 °C": {"prefactor_THz": 2800.0, "log10_of_the_rate_per_second": {"r²SCAN": 8.7, "HSE06": 7.2, "DD-PBE0": 7.1, "HISS": 5.6, "HSE06, relaxed": 7.2}, "range_in_decades": 3.1, "H's_rate_over_D's": 2.4}, "400 °C": {"prefactor_THz": 1600.0, "log10_of_the_rate_per_second": {"r²SCAN": 9.9, "HSE06": 8.8, "DD-PBE0": 8.7, "HISS": 7.5, "HSE06, relaxed": 8.8}, "range_in_decades": 2.4, "H's_rate_over_D's": 2.0}}, "notes": ["Its prefactor is unusually large, as the modes are much softer at the saddle. The harmonic rate may be too high, or another of its saddles may limit it."]}, {"hop": "the proton moves to another O", "saddles_on_the_way": 3, "H_moves_Å": [3.24], "film's_change": {"furthest_move": "O by 0.59 Å", "move_over_0.5_Å": "1 O", "bonds_made": "1 In–O"}, "saddle": {"its_unstable_mode_moves_most": "H", "hydrogen": [{"nearest_O_Å": 1.177, "next_O_Å": 1.26, "between_those_O_Å": 2.44, "nearest_O's_metals": "Ga at 1.85 Å (4 O), Zn at 1.95 Å (4 O), Zn at 2.15 Å (4 O)", "Bader_charge_e": 0.61}], "atoms_within_3.5_Å_of_the_moving_H_xyz": "H 0.00 0.00 0.00; O -0.39 -0.43 -1.02; O 0.51 0.51 1.04; Zn -1.10 -1.90 0.06; In 0.87 2.11 -0.20; O 2.12 0.56 -1.24; O 0.24 -2.14 1.38; Ga -1.18 0.77 -2.19; Zn 1.40 -1.25 -1.88; Zn -0.58 0.52 2.61; In 2.06 -1.16 1.40; O 0.06 2.17 -2.15; O -2.91 -1.12 0.43; O 2.30 -2.18 -0.49; O -1.01 3.06 0.71", "imaginary_wavenumber_cm⁻¹": 626}, "end": {"hydrogen_is": "a hydroxyl", "hydrogen": [{"nearest_O_Å": 1.011, "next_O_Å": 1.55, "between_those_O_Å": 2.53, "nearest_O's_metals": "Ga at 1.89 Å (4 O), Zn at 1.98 Å (4 O), In at 2.42 Å (6 O)", "Bader_charge_e": 0.61}]}, "end_over_the_start_eV": {"r²SCAN": 0.13, "HSE06": 0.18, "DD-PBE0": 0.18, "HISS": 0.24, "HSE06, relaxed": 0.16}, "barrier_eV": {"r²SCAN": 0.85, "HSE06": 0.76, "DD-PBE0": 0.76, "HISS": 0.65, "HSE06, relaxed": 0.77}, "barrier's_range_across_methods": {"eV": 0.2, "percent_of_their_mean": 27}, "zero-point_change_eV": -0.03, "other_saddles_that_slow_it": [{"over_r²SCAN's_highest_eV": {"r²SCAN": -0.03, "HSE06": -0.02, "DD-PBE0": -0.02, "HISS": -0.02}, "imaginary_wavenumber_cm⁻¹": 206, "zero-point_change_eV": 0.04, "prefactor_THz": {"100 °C": 1.1, "250 °C": 1.7, "400 °C": 2.0}}, {"over_r²SCAN's_highest_eV": {"r²SCAN": -0.04, "HSE06": 0.0, "DD-PBE0": 0.0, "HISS": 0.02}, "imaginary_wavenumber_cm⁻¹": 62, "zero-point_change_eV": 0.04, "prefactor_THz": {"100 °C": 1.4, "250 °C": 1.9, "400 °C": 2.2}}], "rates": {"100 °C": {"prefactor_THz": 11.0, "log10_of_the_rate_per_second": {"r²SCAN": 0.8, "HSE06": 1.7, "DD-PBE0": 1.7, "HISS": 3.0, "HSE06, relaxed": 1.5}, "range_in_decades": 2.3, "H's_rate_over_D's": 1.3}, "250 °C": {"prefactor_THz": 6.9, "log10_of_the_rate_per_second": {"r²SCAN": 4.0, "HSE06": 4.7, "DD-PBE0": 4.7, "HISS": 5.7, "HSE06, relaxed": 4.6}, "range_in_decades": 1.7, "H's_rate_over_D's": 1.2}, "400 °C": {"prefactor_THz": 5.2, "log10_of_the_rate_per_second": {"r²SCAN": 5.8, "HSE06": 6.3, "DD-PBE0": 6.3, "HISS": 7.1, "HSE06, relaxed": 6.3}, "range_in_decades": 1.3, "H's_rate_over_D's": 1.2}}, "notes": ["Its rates, and H's over D's (in r²SCAN), count the other saddles given too, while the barrier and the prefactor beside them are those of r²SCAN's highest alone. A height over it is from single points at both saddles, as the search left them, with spin tested only at a narrow gap. Relaxed HSE06 takes HSE06's."]}], "notes": ["It also shifts to and from a neighbouring place, over less than 0.2 eV and with too low a barrier back to count as a hop."]}, {"charge": "−1", "start": {"hydrogen_is": "H on metal", "hydrogen": [{"nearest_O_Å": 2.395, "its_metals": "Zn at 1.68 Å (4 O), In at 1.89 Å (5 O)", "Bader_charge_e": -0.42}]}, "search": "22 relaxations at neighbouring places, 18 NEBs and 18 saddles", "ionising": "It can give electrons to the conduction band, as it becomes a hydroxyl. In r²SCAN the lowest such way found has its top 0.94 eV over the start. That is only an upper bound, and has no rate, since the band lies well over its true edge at this k-point.", "hops": [{"hop": "H moves among the metals", "saddles_on_the_way": 3, "H_moves_Å": [3.16], "film's_change": {"furthest_move": "O by 1.32 Å", "move_over_0.5_Å": "5 O and 2 Zn", "bonds_broken": "2 In–O and 3 Zn–O", "bonds_made": "4 In–O and 3 Zn–O"}, "saddle": {"its_unstable_mode_moves_most": "H", "hydrogen": [{"nearest_O_Å": 2.223, "its_metals": "In at 1.72 Å (5 O)", "Bader_charge_e": -0.34}], "atoms_within_3.5_Å_of_the_moving_H_xyz": "H 0.00 0.00 0.00; In -1.30 1.12 -0.14; O 1.81 -0.58 1.15; O 0.89 -0.67 -2.00; In 0.30 -2.12 1.22; O -1.13 1.01 2.16; In 2.51 -0.39 -0.78; O -2.42 -0.69 -0.88; O -0.25 3.05 -0.55; O 2.62 1.67 -0.13; Zn 0.05 0.63 -3.12; O -1.75 -2.29 1.43; Zn 0.04 -2.34 -2.25; O -1.76 1.36 -2.40; O 0.03 -3.27 -0.57; In 2.20 1.61 1.96", "imaginary_wavenumber_cm⁻¹": 125}, "end": {"hydrogen_is": "H on metal", "hydrogen": [{"nearest_O_Å": 2.408, "its_metals": "In at 1.76 Å (5 O)", "Bader_charge_e": -0.4}]}, "end_over_the_start_eV": {"r²SCAN": 0.6, "HSE06": 0.54, "DD-PBE0": 0.54, "HISS": 0.5, "HSE06, relaxed": 0.54}, "barrier_eV": {"r²SCAN": 0.91, "HSE06": 0.78, "DD-PBE0": 0.78, "HISS": 0.61, "HSE06, relaxed": 0.8}, "barrier's_range_across_methods": {"eV": 0.29, "percent_of_their_mean": 38}, "zero-point_change_eV": 0.04, "other_saddles_that_slow_it": [{"over_r²SCAN's_highest_eV": {"r²SCAN": -0.01, "HSE06": 0.03, "DD-PBE0": 0.03, "HISS": 0.09}, "imaginary_wavenumber_cm⁻¹": 78, "zero-point_change_eV": 0.03, "prefactor_THz": {"100 °C": 0.31, "250 °C": 0.37, "400 °C": 0.4}}], "rates": {"100 °C": {"prefactor_THz": 0.24, "log10_of_the_rate_per_second": {"HSE06": 0.4, "DD-PBE0": 0.4, "HISS": 2.0, "HSE06, relaxed": 0.2}, "range_in_decades": 1.8, "H's_rate_over_D's": 1.1}, "250 °C": {"prefactor_THz": 0.3, "log10_of_the_rate_per_second": {"HSE06": 3.6, "DD-PBE0": 3.6, "HISS": 4.7, "HSE06, relaxed": 3.4}, "range_in_decades": 1.3, "H's_rate_over_D's": 1.1}, "400 °C": {"prefactor_THz": 0.33, "log10_of_the_rate_per_second": {"HSE06": 5.3, "DD-PBE0": 5.3, "HISS": 6.2, "HSE06, relaxed": 5.2}, "range_in_decades": 1.1, "H's_rate_over_D's": 1.1}}, "notes": ["At the saddle, in r²SCAN, the highest filled level lies over the conduction edge or within 0.3 eV of it, so in a larger cell the band may take its electrons.", "Its rates, and H's over D's (in r²SCAN), count the other saddle given too, while the barrier and the prefactor beside them are those of r²SCAN's highest alone. A height over it is from single points at both saddles, as the search left them, with spin tested only at a narrow gap. Relaxed HSE06 takes HSE06's."]}, {"hop": "H moves among the metals", "saddles_on_the_way": 2, "H_moves_Å": [3.08], "film's_change": {"furthest_move": "O by 1.87 Å", "move_over_0.5_Å": "3 O and 2 Zn", "bonds_broken": "2 In–O and 3 Zn–O", "bonds_made": "3 In–O and 2 Zn–O"}, "saddle": {"its_unstable_mode_moves_most": "H", "hydrogen": [{"nearest_O_Å": 2.363, "its_metals": "Zn at 1.73 Å (3 O), Zn at 1.76 Å (5 O)", "Bader_charge_e": -0.41}], "atoms_within_3.5_Å_of_the_moving_H_xyz": "H 0.00 0.00 0.00; Zn 0.96 0.45 1.37; Zn -1.27 -0.53 1.09; O 1.41 0.20 -1.88; O 1.94 -1.28 0.68; Zn 1.41 -1.59 -1.19; O -1.40 1.42 1.44; O 0.09 -0.89 2.52; O -2.78 -0.76 -0.08; O 0.53 3.15 -0.50; Ga 0.38 1.00 -3.15; In -1.56 2.99 0.13; O -1.41 1.43 -2.80; In -2.95 0.47 -1.75; In 2.51 2.05 -1.28; O -1.58 -2.95 0.98", "imaginary_wavenumber_cm⁻¹": 100}, "end": {"hydrogen_is": "H on metal", "hydrogen": [{"nearest_O_Å": 2.489, "its_metals": "Zn at 1.71 Å (3 O), Zn at 1.95 Å (5 O), In at 2.22 Å (5 O)", "Bader_charge_e": -0.49}]}, "end_over_the_start_eV": {"r²SCAN": 0.15, "HSE06": 0.06, "DD-PBE0": 0.05, "HISS": -0.11, "HSE06, relaxed": 0.08}, "barrier_eV": {"r²SCAN": 1.01, "HSE06": 0.94, "DD-PBE0": 0.94, "HISS": 0.81, "HSE06, relaxed": 0.96}, "barrier's_range_across_methods": {"eV": 0.2, "percent_of_their_mean": 21}, "zero-point_change_eV": 0.02, "other_saddles_that_slow_it": [{"over_r²SCAN's_highest_eV": {"r²SCAN": -0.07, "HSE06": 0.01, "DD-PBE0": 0.01, "HISS": 0.07}, "imaginary_wavenumber_cm⁻¹": 80, "zero-point_change_eV": 0.0, "prefactor_THz": {"100 °C": 4.7, "250 °C": 5.0, "400 °C": 5.2}}], "rates": {"100 °C": {"prefactor_THz": 1.8, "log10_of_the_rate_per_second": {"HSE06": -0.6, "DD-PBE0": -0.6, "HISS": 0.6, "HSE06, relaxed": -0.8}, "range_in_decades": 1.4, "H's_rate_over_D's": 1.1}, "250 °C": {"prefactor_THz": 2.1, "log10_of_the_rate_per_second": {"HSE06": 3.1, "DD-PBE0": 3.1, "HISS": 4.0, "HSE06, relaxed": 2.9}, "range_in_decades": 1.1, "H's_rate_over_D's": 1.0}, "400 °C": {"prefactor_THz": 2.2, "log10_of_the_rate_per_second": {"HSE06": 5.1, "DD-PBE0": 5.2, "HISS": 5.9, "HSE06, relaxed": 5.0}, "range_in_decades": 0.8, "H's_rate_over_D's": 1.0}}, "notes": ["At the saddle, in r²SCAN, the highest filled level lies over the conduction edge or within 0.3 eV of it, so in a larger cell the band may take its electrons.", "Its rates, and H's over D's (in r²SCAN), count the other saddle given too, while the barrier and the prefactor beside them are those of r²SCAN's highest alone. A height over it is from single points at both saddles, as the search left them, with spin tested only at a narrow gap. Relaxed HSE06 takes HSE06's."]}, {"hop": "H moves among the metals", "saddles_on_the_way": 1, "H_moves_Å": [3.25], "film's_change": {"furthest_move": "O by 0.98 Å", "move_over_0.5_Å": "3 O and 1 Zn", "bonds_broken": "1 In–O and 1 Zn–O", "bonds_made": "1 In–O and 1 Zn–O"}, "saddle": {"its_unstable_mode_moves_most": "H", "hydrogen": [{"nearest_O_Å": 2.32, "its_metals": "In at 2.13 Å (5 O)", "Bader_charge_e": -0.46}], "atoms_within_3.5_Å_of_the_moving_H_xyz": "H 0.00 0.00 0.00; In -1.24 1.45 0.94; O 0.78 2.11 0.57; Ga 0.41 -0.34 -2.29; O -1.37 0.09 -2.05; O -0.79 0.05 2.43; O -1.34 -2.22 0.39; In 2.48 0.96 -0.19; O 1.17 -1.81 -1.60; Zn 0.59 -2.63 -0.03; In -2.64 -0.95 -0.79; Zn 1.09 -0.71 2.65; O 1.71 1.01 -2.21; Zn -1.32 -1.82 2.25; O 1.74 -2.28 1.55; O -3.24 0.27 0.86", "imaginary_wavenumber_cm⁻¹": 412}, "end": {"hydrogen_is": "H on metal", "hydrogen": [{"nearest_O_Å": 2.326, "its_metals": "In at 1.86 Å (5 O), In at 1.92 Å (5 O)", "Bader_charge_e": -0.46}]}, "end_over_the_start_eV": {"r²SCAN": 0.67, "HSE06": 0.58, "DD-PBE0": 0.57, "HISS": 0.43, "HSE06, relaxed": 0.56}, "barrier_eV": {"r²SCAN": 1.34, "HSE06": 1.34, "DD-PBE0": 1.34, "HISS": 1.42, "HSE06, relaxed": 1.34}, "barrier's_range_across_methods": {"eV": 0.08, "percent_of_their_mean": 6}, "zero-point_change_eV": -0.08, "rates": {"100 °C": {"prefactor_THz": 140.0, "log10_of_the_rate_per_second": {"r²SCAN": -3.9, "HSE06": -3.9, "DD-PBE0": -4.0, "HISS": -5.1, "HSE06, relaxed": -3.9}, "range_in_decades": 1.1, "H's_rate_over_D's": 2.1}, "250 °C": {"prefactor_THz": 84.0, "log10_of_the_rate_per_second": {"r²SCAN": 1.0, "HSE06": 1.0, "DD-PBE0": 1.0, "HISS": 0.2, "HSE06, relaxed": 1.1}, "range_in_decades": 0.8, "H's_rate_over_D's": 1.7}, "400 °C": {"prefactor_THz": 68.0, "log10_of_the_rate_per_second": {"r²SCAN": 3.8, "HSE06": 3.8, "DD-PBE0": 3.8, "HISS": 3.2, "HSE06, relaxed": 3.8}, "range_in_decades": 0.6, "H's_rate_over_D's": 1.5}}}]}], "note_on_the_runs": "A run of rough relaxations has up to four, with the time of all and the steps of the longest.", "run_times": ["rough r²SCAN relaxations of a search, in our DFT code, 14 runs (169 atoms): 133 to 536 s each on 8 vCPUs (AMD EPYC).", "rough r²SCAN bands, with their saddles and descents, in our DFT code, 75 runs (169 atoms): 106 to 2,156 s each on 8 vCPUs (AMD EPYC, Intel Xeon).", "r²SCAN saddle search and single point, in our DFT code, 7 runs (169 atoms): 240 to 443 s each on 8 vCPUs (AMD EPYC, Intel Xeon).", "single points in HSE06, DD-PBE0, HISS, with the search for lower states, in our DFT code, 10 runs (169 atoms): 37 to 56 s each on one H200.", "HSE06 saddle search and single point, in our DFT code, 5 runs (169 atoms): 27 to 42 s each on one H200.", "r²SCAN relaxation and single point, in our DFT code, 6 runs (169 atoms): 194 to 305 s each on 8 vCPUs (AMD EPYC, Intel Xeon).", "HSE06 relaxation and single point, in our DFT code, 5 runs (169 atoms): 21 to 31 s each on one H200.", "the whole cell's rough r²SCAN force constants, by finite differences, in our DFT code, 7 runs (169 atoms): 175 to 249 s each on one H200.", "single points in HSE06, DD-PBE0, HISS, with the search for lower states, in our DFT code, 2 runs (169 atoms): 41 s each on one H100.", "HSE06 saddle search and single point, in our DFT code (169 atoms): 38 s on one H100.", "HSE06 relaxation and single point, in our DFT code (169 atoms): 23 s on one H100.", "the whole cell's rough r²SCAN force constants, by finite differences, in our DFT code, 6 runs (169 atoms): 195 to 220 s each on one H100.", "single points in r²SCAN, HSE06, DD-PBE0, HISS, with the search for lower states, in our DFT code, 9 runs (169 atoms): 40 to 64 s each on one H100."]}